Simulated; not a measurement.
{"formula": "CuGa4Al", "space_group": "I4/mcm", "property": "Bader charges", "method": {"name": "r²SCAN, with Bader's analysis of the density", "program": "our DFT code", "known_error": "In our tests on over 100 crystals, our DFT code's and VASP's mean charges of an element differed by 0.01 e in the median, and by about 0.3 e at most, in perchlorates, where our DFT code's match a calculation with all the electrons."}, "notes": ["A Bader charge is not an oxidation state: in a salt it's usually smaller, and in an alloy it also counts how the atoms share the space.", "Our own script averages the atoms' charges, and gives any maximum of the density on a bond between two like atoms of a non-metal or metalloid to those atoms.", "Electrons between the atoms, as in an electride, count as an atom's unless the density has a maximum there."], "values": {"mean_charges_e": {"Cu": -0.71, "Ga": -0.1, "Al": 1.1}, "mean_basin_volumes_Å3": {"Cu": 15.2, "Ga": 18.0, "Al": 11.3}}, "structure": {"cell": {"a": 6.253, "c": 10.068}, "sites": [["Cu", "4a", 0, 0, 0.25], ["Ga", "16l", 0.1498, 0.6498, 0.1387], ["Al", "4c", 0, 0, 0]], "relaxed_in": "r²SCAN", "starting_structure": "a calculated one from the Alexandria database"}, "ground_state": {"method": "r²SCAN", "program": "our DFT code", "energy_above_hull_meV_per_atom": 88, "magnetic_order": "none"}, "run_times": {"this_property": ["Our DFT code, r²SCAN single point with Bader charges (12 atoms, 432 k-points): 28 s on 4 vCPUs (AMD EPYC)."]}}